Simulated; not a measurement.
{"formula": "SrCoZnGe2", "space_group": "I-4m2", "property": "orbital make-up of the electronic states", "method": {"name": "r²SCAN, with Löwdin's projections of the states", "program": "our DFT code", "known_error": "In our tests on 61 crystals, our DFT code and VASP agreed within 0.05 eV on a centre and 1 point on a share nine times in ten, but another choice of orbitals often changes a share by 10 to 60% of itself, and typically moves a centre by 0.1 eV, or by 0.3 for an early metal's d and 0.7 for a metal's p."}, "notes": ["Our DFT code projects the states on free atoms' orbitals, made orthogonal by Löwdin's method, and our own script averages over energy, so counts and shares are approximate.", "A shell's centre is the mean energy of the middle 80% of its filled states, over all its element's atoms, and its marks are the means around their 10% and 90% points. Its count includes its share of the bonds, so a formally empty shell has one too.", "In our tests against measurement (in arXiv:1505.05245 and arXiv:2007.11150), r²SCAN put the d states of Zn and Cd 1.6 to 3.2 eV too high.", "Energies are from the Fermi level, and states are counted down to −12 eV, or −17 for Zn 3d, Ge 4s and Ge 4p. A shell may have gaps between its marks, so its centre is a mean and needn't be a level. Weight in a distant band can pull a mark far out, and the centre too.", "Densities of states are of both spins, and are converged to about 5%, except beside narrow peaks and in dips. Those at the Fermi level are averaged over about 0.1 eV, so beside a steep edge they take in its tail.", "The rest of the states lies in shells that aren't named, such as most elements' outer s, or in no orbital, as between the atoms. Most metals' empty p shells aren't projected on, so their neighbours' counts and shares take in part of that weight.", "The empty d shell of Sr is projected on for the shares, and not for the counts.", "The d shell of Sr is wide enough to take in part of the neighbours' states, so its weight at the Fermi level can be too high.", "The remaining notes are on the crystal's structure and ground state.", "r²SCAN puts the magnetic metals Cr, Fe and Co too low in energy beside many of their compounds, so one that has been made can seem unstable, most of all where that element is among its competing phases.", "r²SCAN can give a metal moments that are too large, or that the real one lacks, and can choose the wrong order."], "caution": "The crystal's structure or ground state is in some doubt; see the notes after the results.", "structure": {"cell": {"a": 4.194, "c": 10.769}, "sites": [["Sr", "2a", 0, 0, 0], ["Co", "2c", 0, 0.5, 0.25], ["Zn", "2d", 0, 0.5, 0.75], ["Ge", "4e", 0, 0, 0.3761]], "relaxed_in": "r²SCAN", "starting_structure": "a calculated one from the Open Quantum Materials Database"}, "values": {"filled_shells": {"Co 3d": {"electrons_per_atom": 7.8, "centre_eV": -2.34, "lower_mark_eV": -3.8, "upper_mark_eV": -0.7}, "Zn 3d": {"electrons_per_atom": 9.9, "centre_eV": -7.76, "lower_mark_eV": -8.1, "upper_mark_eV": -7.4}, "Ge 4s": {"electrons_per_atom": 1.6, "centre_eV": -8.89, "lower_mark_eV": -10.5, "upper_mark_eV": -3.8}, "Ge 4p": {"electrons_per_atom": 3.6, "centre_eV": -2.94, "lower_mark_eV": -6.2, "upper_mark_eV": -0.9}}, "states_at_the_fermi_level_per_eV_per_atom": 0.26, "shares_at_the_fermi_level_percent": {"Co 3d": 48, "Ge 4p": 26, "Sr 4d": 15, "Ge 4s": 2, "Zn 3d": 1, "the rest": 8}, "states_at_the_fermi_level_per_eV_per_atom_of_its_element": {"Sr 4d": 0.2, "Co 3d": 0.63, "Zn 3d": 0.008, "Ge 4s": 0.013, "Ge 4p": 0.17}}, "ground_state": {"method": "r²SCAN", "program": "our DFT code", "energy_above_hull_meV_per_atom": 66, "magnetic_order": "antiferromagnetic"}, "notes_on_the_results": {"notes": ["Within 1.5 eV of the Fermi level the density of states, per eV and atom and averaged over about 0.1 eV, is highest (0.87) at +0.65 eV. It stays above half of that from +0.48 to +0.83 eV. Within 1.5 eV of the Fermi level it is lowest (0.20) at −0.05 eV.", "The remaining notes are on the crystal's structure and ground state.", "In its magnetic order, a distortion strains the crystal by up to 0.2%, which is averaged out in the structure that is given."]}, "run_times": {"this_property": ["Our DFT code, r²SCAN single point with density of states, 2 runs (10 atoms, 294 k-points, 1,859-point k-mesh for the density of states, spin-polarised): 1.7 to 2.2 min each on 16 vCPUs (AMD EPYC).", "Of these, the runs added for the analysis of the shells (methods run: r²SCAN) used 35 vCPU-minutes.", "Of these, the runs added for the analysis of the Fermi level (methods run: r²SCAN) used 28 vCPU-minutes.", "A calculation may also rest on runs that weren't added for it."]}}